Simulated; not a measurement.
{"formula": "CoSnTeO6", "space_group": "P-31c", "property": "phonon spectrum", "method": {"name": "harmonic phonons by finite displacements in r²SCAN+U", "program": "The DFT code for the forces and phonopy 4.13 for the interpolation, with our own scripts for the force constants and sums", "known_error": "In our tests of r²SCAN on magnetic insulators, mostly with a U, the highest optical frequency at Γ, without any longitudinal shift, was typically 1% from the measured one and at worst 35% (17 crystals), and the entropy, which lacks the spins' part, up to 22% too low (4)."}, "notes": ["The force constants are from frozen waves at 4 distinct wavevectors, on a superlattice that is at least 10 Å across.", "The LO–TO splitting is from Born charges and ε∞ found by perturbation theory with PBEsol+U, on the crystal as relaxed in PBEsol+U, with a U of 3.32 eV on Co, so the longitudinal modes and the highest frequency are less sure than the rest.", "The sums over the modes are given whether or not the crystal survives to each temperature, and leave out anharmonicity, thermal expansion and the spins' part.", "An instability between the calculated wavevectors could be missed, as could a weak one to a uniform strain.", "The Debye temperature is that of a Debye spectrum with the same mean frequency, and can lie far from the usual one, which rests on the sound waves.", "The dispersion's lines are in the reciprocal axes of the conventional cell, and run from Γ up to the wave that doubles the primitive cell. A point with * is interpolated, which is least sure for the lowest branches, and can make a real mode imaginary. At ζ = 0 the longitudinal modes have their shift for that direction.", "The values leave out spin–orbit coupling.", "The remaining notes are on the crystal's structure and ground state.", "In our tests on oxides, the gap in r²SCAN with a U missed measured ones by 0.5 eV on average, and was about as often too wide as too narrow.", "r²SCAN+U can choose the wrong magnetic order, or give one to a crystal that really has none."], "structure": {"cell": {"a": 5.216, "c": 8.913}, "sites": [["Co", "2b", 0, 0, 0], ["Sn", "2c", "1/3", "2/3", 0.25], ["Te", "2d", "2/3", "1/3", 0.25], ["O", "12i", 0.0189, 0.3603, 0.631]], "relaxed_in": "r²SCAN+U (U = 2.3 eV on Co)", "starting_structure": "a calculated one from the Alexandria database"}, "values": {"has_imaginary_modes": false, "highest_frequency_cm-1": 698, "optical_frequencies_at_gamma_cm-1": [77, 77, 102, 132, 142, 153, 161, 161, 183, 183, 191, 220, 220, 269, 269, 277, 296, 296, 317, 317, 327, 339, 339, 362, 362, 365, 401, 473, 473, 486, 486, 526, 540, 540, 553, 555, 555, 565, 565, 587, 587, 608, 610, 615, 638, 638, 660, 660, 672, 672, 698], "frequencies_at_zone_boundary_cm-1": {"A": [51, 51, 51, 51, 87, 87, 124, 124, 174, 174, 174, 174, 203, 203, 243, 243, 243, 243, 298, 298, 305, 305, 305, 305, 354, 354, 354, 354, 388, 388, 482, 482, 482, 482, 547, 547, 547, 547, 564, 564, 573, 573, 573, 573, 614, 614, 651, 651, 651, 651, 671, 671, 693, 693], "M": [84, 91, 97, 105, 115, 129, 138, 147, 155, 156, 168, 183, 188, 209, 221, 226, 236, 244, 256, 269, 285, 287, 299, 317, 325, 352, 361, 364, 399, 423, 489, 500, 500, 501, 514, 526, 534, 541, 569, 582, 586, 592, 592, 602, 614, 623, 634, 635, 647, 660, 672, 680, 682, 691], "L": [92, 92, 99, 99, 119, 119, 146, 146, 160, 160, 165, 165, 201, 201, 219, 219, 242, 242, 264, 264, 290, 290, 303, 303, 340, 340, 361, 361, 411, 411, 494, 494, 501, 501, 515, 515, 547, 547, 567, 567, 584, 584, 602, 602, 628, 628, 630, 630, 652, 652, 678, 678, 685, 685]}, "dispersion_cm-1": {"(ζ, 0, 0)": {"ζ = 0": [0, 0, 0, 77, 77, 102, 132, 142, 153, 161, 162, 183, 190, 191, 220, 222, 269, 269, 277, 296, 310, 317, 317, 327, 339, 362, 362, 365, 366, 401, 473, 473, 486, 497, 525, 540, 553, 555, 555, 565, 565, 587, 587, 608, 610, 615, 638, 638, 640, 659, 672, 672, 697, 698], "ζ = 1/4*": [51, 65, 91, 96, 117, 123, 127, 132, 150, 164, 171, 173, 176, 179, 221, 230, 251, 262, 270, 285, 292, 310, 312, 319, 336, 344, 363, 369, 396, 404, 483, 487, 500, 501, 516, 522, 546, 549, 556, 574, 580, 589, 595, 605, 608, 626, 639, 641, 643, 648, 673, 676, 689, 695], "ζ = 1/2": [84, 91, 97, 105, 115, 129, 138, 147, 155, 156, 168, 183, 188, 209, 221, 226, 236, 244, 256, 269, 285, 287, 299, 317, 325, 352, 361, 364, 399, 423, 489, 500, 500, 501, 514, 526, 534, 541, 569, 582, 586, 592, 592, 602, 614, 623, 634, 635, 647, 660, 672, 680, 682, 691]}, "(ζ, ζ, 0)": {"ζ = 0": [0, 0, 0, 77, 77, 102, 132, 142, 153, 161, 162, 183, 190, 191, 220, 222, 269, 269, 277, 296, 310, 317, 317, 327, 339, 362, 362, 365, 366, 401, 473, 473, 486, 497, 525, 540, 553, 555, 555, 565, 565, 587, 587, 608, 610, 615, 638, 638, 640, 659, 672, 672, 697, 698], "ζ = 1/3*": [97, 97, 114, 122, 122, 122, 140, 142, 145, 145, 177, 177, 202, 202, 218, 218, 222, 252, 274, 274, 282, 282, 291, 310, 338, 338, 355, 355, 404, 426, 486, 500, 500, 505, 518, 518, 538, 545, 567, 567, 593, 593, 602, 614, 614, 615, 631, 631, 660, 660, 679, 680, 680, 682], "ζ = 1/2": [84, 91, 97, 105, 115, 129, 138, 147, 155, 156, 168, 183, 188, 209, 221, 226, 236, 244, 256, 269, 285, 287, 299, 317, 325, 352, 361, 364, 399, 423, 489, 500, 500, 501, 514, 526, 534, 541, 569, 582, 586, 592, 592, 602, 614, 623, 634, 635, 647, 660, 672, 680, 682, 691]}, "(0, 0, ζ)": {"ζ = 0": [0, 0, 0, 77, 77, 102, 133, 142, 161, 161, 183, 183, 191, 201, 220, 220, 269, 269, 278, 296, 296, 317, 317, 327, 339, 339, 362, 362, 365, 401, 473, 473, 486, 486, 540, 540, 553, 555, 555, 565, 565, 575, 587, 587, 610, 615, 638, 638, 659, 659, 672, 672, 673, 698], "ζ = 1/4*": [26, 26, 47, 69, 69, 104, 130, 130, 166, 166, 180, 180, 197, 202, 226, 226, 261, 261, 283, 299, 299, 312, 312, 316, 345, 345, 360, 360, 374, 398, 476, 476, 485, 485, 542, 542, 553, 553, 556, 567, 567, 572, 582, 582, 611, 615, 643, 643, 657, 657, 670, 671, 682, 698], "ζ = 1/2": [51, 51, 51, 51, 87, 87, 124, 124, 174, 174, 174, 174, 203, 203, 243, 243, 243, 243, 298, 298, 305, 305, 305, 305, 354, 354, 354, 354, 388, 388, 482, 482, 482, 482, 547, 547, 547, 547, 564, 564, 573, 573, 573, 573, 614, 614, 651, 651, 651, 651, 671, 671, 693, 693]}}, "density_of_states": {"bin_width_cm-1": 40, "percent_of_modes": [0, 2, 7, 8, 9, 5, 6, 8, 5, 4, 2, 0, 9, 6, 9, 8, 8, 4]}, "mean_frequency_cm-1": 388, "mean_frequency_by_element_cm-1": {"Co": 168, "Sn": 210, "Te": 258, "O": 476}, "debye_temperature_of_the_mean_frequency_K": 744, "widest_gap_cm-1": 44, "branch_groups": [{"branches": 30, "range_cm-1": [0, 429], "kinetic_energy_percent": {"O": 46, "Co": 20, "Sn": 18, "Te": 16}}, {"branches": 24, "range_cm-1": [473, 698], "kinetic_energy_percent": {"O": 93}}], "zero_point_energy_meV_per_atom": 72.2, "vibrational_free_energy_meV_per_atom": {"50 K": 72, "100 K": 71, "200 K": 63, "298 K": 48, "600 K": -32, "1000 K": -192}, "vibrational_entropy_J_per_K_mol_atoms": {"50 K": 1.0, "100 K": 4.1, "200 K": 11.2, "298 K": 17.6, "600 K": 32.3, "1000 K": 44.3}, "isochoric_heat_capacity_J_per_K_mol_atoms": {"50 K": 2.5, "100 K": 6.9, "200 K": 14.0, "298 K": 18.3, "600 K": 22.9, "1000 K": 24.2}, "isochoric_specific_heat_at_298_K_J_per_g_K": 0.41, "mean_on_site_force_constant_N_per_m": {"Co": 109, "Sn": 447, "Te": 738, "O": 239}, "rms_displacement_along_one_axis_at_298_K_Å": {"Co": 0.077, "Sn": 0.065, "Te": 0.057, "O": 0.076}, "rms_displacement_along_one_axis_at_0_K_Å": {"Co": 0.043, "Sn": 0.032, "Te": 0.028, "O": 0.053}, "rms_displacement_by_axis_at_298_K_Å": {"Co": {"c": 0.083, "perpendicular to c": 0.075}, "Sn": {"c": 0.08, "perpendicular to c": 0.056}, "Te": {"c": 0.063, "perpendicular to c": 0.053}, "O": {"c": 0.079, "perpendicular to c": 0.074}}}, "ground_state": {"method": "r²SCAN+U", "program": "dft", "energy_above_hull_meV_per_atom": 63, "magnetic_order": "antiferromagnetic"}, "notes_on_the_results": {"notes": ["The optical frequencies at Γ are without the shift of the longitudinal modes, which takes none above the highest.", "The zone's boundary is listed only where a wave doubles the cell. The softest mode there has 33% of its kinetic energy on Te, 32% on Sn and 24% on O, and moves the atoms mostly perpendicular to c.", "The forces are those of its calculated antiferromagnetic order at 0 K."]}, "run_times": {"this_property": ["r²SCAN+U single point, 48 runs (spin-polarised): from 15 s (18 atoms, 144 k-points) to 2.0 min (36 atoms, 72 k-points) on 16 vCPUs (AMD EPYC), summing to 62 min.", "PBEsol+U single point, 4 runs (18 atoms, spin-polarised): from 9 s (24 k-points, light settings) to 11 s (48 k-points) on 4 vCPUs (AMD EPYC), summing to 40 s.", "PBEsol+U single point (18 atoms, 245 k-points, spin-polarised): 12 s on 16 vCPUs (AMD EPYC).", "PBEsol+U search for the lowest filling of the orbitals, 2 runs (18 atoms, 18 k-points, spin-polarised, light settings): 6 to 22 s each on 4 vCPUs (AMD EPYC).", "PBEsol+U relaxation (18 atoms, 48 k-points, spin-polarised, 6 steps): 11 s on 16 vCPUs (AMD EPYC).", "PBEsol+U single point with band energies, 2 runs (18 atoms, 245 k-points, spin-polarised): 12 s (bands at 14 k-points) and 19 s (bands at 73 k-points) on 16 vCPUs (AMD EPYC).", "PBEsol+U DFPT permittivity and Born charges with their ground state (18 atoms, 75 k-points, further k-points of its own for the field's response, spin-polarised): 74 s on 16 vCPUs (AMD EPYC).", "phonopy, phonon spectrum and thermal properties from given force constants (18 atoms): 5 s on 4 vCPUs (AMD EPYC).", "phonopy, phonon density of states from given force constants (18 atoms): 3 s on 4 vCPUs (AMD EPYC).", "phonopy, phonon dispersion from given force constants (18 atoms): 2 s on 4 vCPUs (AMD EPYC).", "Together these used 17 vCPU-hours."]}}